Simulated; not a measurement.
{"formula": "Sc5Nb", "space_group": "Cmmm", "property": "plasma frequency and Fermi velocity", "method": {"name": "r²SCAN", "program": "The DFT code and BoltzTraP2 26.3.1", "known_error": "In our tests on 28 metals, its plasma frequencies missed the measured ones by 13% in the median and were mostly too high, most of all in the magnets Fe and FeSn, at 1.7 and 2.6 times the measured."}, "notes": ["BoltzTraP2 interpolated the bands from 261 irreducible k-points. The sums over the Fermi surface are at 300 K, without spin–orbit coupling. The plasma frequency is Drude's, unscreened. All electrons are taken to have one mean free path λ, which isn't calculated. Correlations that make electrons heavier are left out.", "These are the figures of the magnetic order that is given, and can change much with that order."], "caution": "The crystal's structure or ground state is in some doubt; see the notes after the results.", "structure": {"cell": {"a": 4.536, "b": 13.554, "c": 4.544}, "sites": [["Sc", "2a", 0, 0, 0], ["Sc", "4i", 0, 0.3418, 0], ["Sc", "4j", 0, 0.1563, 0.5], ["Nb", "2c", 0.5, 0, 0.5]], "relaxed_in": "r²SCAN", "starting_structure": "a calculated one from the Alexandria database"}, "values": {"plasma_frequency_eV": 2.3, "rms_fermi_velocity_1e5_m_per_s": 2.1, "resistivity_times_mean_free_path_1e-16_ohm_m2": 21.1, "lowest_plasma_frequency_eV": 2.04, "highest_plasma_frequency_eV": 2.48, "resistivity_times_mean_free_path_along_best_axis_1e-16_ohm_m2": 17.8, "resistivity_times_mean_free_path_along_worst_axis_1e-16_ohm_m2": 26.4, "spin_polarisation_of_current_percent": -1}, "ground_state": {"method": "r²SCAN", "program": "dft", "energy_above_hull_meV_per_atom": 118, "magnetic_order": "ferrimagnetic", "kind_of_order_is_decided_in_this_method": false}, "notes_on_the_results": {"notes": ["The plasma frequency is 2.48 eV along b, 2.37 along a and 2.04 along c, with a root mean square of 2.30.", "The resistivity times λ is 17.8 × 10⁻¹⁶ Ω m² along b, 20.8 along a and 26.4 along c, with a harmonic mean of 21.1.", "The mean plasma frequency is 1.62 eV for the majority spin and 1.64 eV for the minority spin, which add in squares. In these sums the two spins have 0.65 and 0.42 states per eV and atom, with root-mean-square velocities of 1.89 and 2.39 × 10⁵ m/s. With one relaxation time, the current's spin polarisation is 1%, in favour of the minority spin.", "The remaining notes are on the crystal's structure and ground state.", "The magnetic order is undecided, since the lowest states are too close to rank with confidence. DFT often gives a metal weak moments that the real one lacks, so this one's may not be real."]}, "run_times": {"this_property": ["r²SCAN single point with band energies, 3 runs (6 atoms, 648 k-points, spin-polarised): from 11 s (bands at 261 k-points) to 19 s (bands at 320 k-points) on 16 vCPUs (AMD EPYC), summing to 48 s.", "BoltzTraP2, band interpolation and Boltzmann transport, 2 runs (6 atoms): 5 s (17 bands, 100 irreducible k-points) and 6 s (18 bands, 261 irreducible k-points) on 4 vCPUs (AMD EPYC).", "Together these used 14 vCPU-minutes."]}}